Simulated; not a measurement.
{"material": "amorphous Ta₀.₈La₀.₂O₁.₉₇N₀.₂₂ on monolayer WSe₂", "family": "amorphous insulators on monolayer channels", "design": {"channel": "WSe2", "host": "Ta", "guest": "La", "share": 0.2, "nitrogen": 0.1}, "what": "one periodic stack of amorphous Ta₀.₈La₀.₂O₁.₉₇N₀.₂₂ and monolayer WSe₂, with two interfaces", "formula": "La7Ta29W12H8N8O75Se24", "method": "A stack is periodic, with one perfect trigonal prismatic sheet of 12 formula units between the two faces of a film of the insulator. The film was melted and quenched alone by the learned potential PET-MAD, with every mass set to 25 u, and four hydrogens on each face, which extra anions balance (two H₂O in an oxide). Restraints kept it within 21 Å, the anions apart, and each hydrogen on an anion near its face. That potential, with D3's dispersion, laid the sheet on the film and set the stack's height. Then r²SCAN+rVV10 relaxed its atoms for up to about eight steps at Γ, and r²SCAN at one other k-point lined up the sheet and the film's middle by the potentials at their atoms. The insulator's edges are medians over 6 cells of the glass alone, which PET-MAD quenched and r²SCAN relaxed. They are from PBE0 with 1/ε∞ of exact exchange, in one snapshot of PET-MAD's zero-point and 300 K vibrations. The sheet is cut from the 2H crystal, as r²SCAN+rVV10 relaxes that. Its edges are the free sheet's in HSE06, each moved as spin–orbit coupling moves r²SCAN's. The code is our DFT code, but for the crystal, the spin–orbit shifts and the glass's ε∞, which are VASP's.", "check_against_measurements": {"summary": "This method failed its check, against 20 barriers for holes by photoemission on MoS₂ and WS₂ of one or more layers. A change of insulator was 1.31 eV off (root mean square), where 0.5 was allowed and predicting no change gives 1.28. The values were 1.0 eV off, and the worst, one each of TiO₂ and ZnO, 2.5 eV. Three changes of channel on silica were 0.95 eV off, against 0.57. Six conduction edges by internal photoemission were from 0.4 eV too low to 1.4 eV too high. These figures are from before hydrogen was tethered to the anions in the melt. The channel's gap, which the barrier for electrons subtracts, is unchecked, as are the density, the permittivity and the bonds.", "properties": {}}, "caveats": ["The barriers rest on the dipoles of the film's faces, which the potential and the assumed amount of hydrogen set, and the standard errors leave that out. The potential feels no long-range field, and nothing keeps a film unpolarised. So a stack's barriers are for the film's middle, between faces whose own can differ by 2 eV. An insulator that is grown on a sheet may meet it quite differently, and its screening of the sheet's gap isn't included.", "A stack has a gap if r²SCAN gives it over 0.3 eV at its one k-point. The others are averaged in, and the mean is unsound if they are the majority.", "By our own rule, a cell is partly crystallised if its cations' strongest Bragg peak is over half a perfect crystal's. Glassy ones have 0.15 to 0.4 of it, and some lie between.", "The hybrid's gaps of these glasses can miss those of real films by about 2 eV either way. Silica's is 9.9 eV against a measured 8.9 (Afanas'ev and Stesmans, 2000).", "The quick quench leaves defects in some films, such as molecules of water, or silicon with under four anions."], "this_stack": {"electron_barrier_ev": 0.624, "hole_barrier_ev": 2.506, "r2scan_gap_at_one_k_point_ev": 2.153}, "mean_of_all_stacks": {"electron_barrier_ev": 0.647, "hole_barrier_ev": 2.483, "percent_with_a_gap": 100.0}, "partly_crystallised": false, "strongest_bragg_peak_of_the_cations": 0.174, "closest_pair_across_without_hydrogen": {"atoms": "Se–O", "angstrom": 2.85}, "hydrogens_on_no_anion": 0, "oxygens_with_two_or_more_hydrogens": 1, "quench_ps": 14.4, "structure_from_learned_potential": {"lattice_angstrom": [[11.424, 0.0, 0.0], [-5.712, 9.894, 0.0], [0.0, 0.0, 27.043]], "sites_fractional": [["W", 0.1548, 0.6568, 0.0559], ["Se", 0.8211, 0.3232, 0.9953], ["Se", 0.82, 0.324, 0.1184], ["W", 0.3205, 0.9907, 0.0568], ["Se", 0.9875, 0.6574, 0.9948], ["Se", 0.9888, 0.6567, 0.1169], ["W", 0.1543, 0.1568, 0.0576], ["Se", 0.8205, 0.8243, 0.9952], ["Se", 0.8201, 0.824, 0.1175], ["W", 0.32, 0.4898, 0.0567], ["Se", 0.9849, 0.1545, 0.9977], ["Se", 0.9864, 0.1563, 0.1189], ["W", 0.4869, 0.8247, 0.0564], ["Se", 0.1534, 0.4884, 0.9951], ["Se", 0.1544, 0.4914, 0.1183], ["W", 0.4875, 0.324, 0.057], ["Se", 0.1542, 0.9915, 0.9952], ["Se", 0.1534, 0.9893, 0.1188], ["W", 0.6542, 0.6575, 0.0564], ["Se", 0.3206, 0.323, 0.9959], ["Se", 0.3212, 0.3246, 0.1187], ["W", 0.8177, 0.9894, 0.0574], ["Se", 0.4869, 0.6569, 0.995], ["Se", 0.4875, 0.6577, 0.1173], ["W", 0.6535, 0.1568, 0.0568], ["Se", 0.3209, 0.8247, 0.9946], ["Se", 0.3199, 0.8232, 0.1179], ["W", 0.8211, 0.4902, 0.0564], ["Se", 0.4873, 0.1575, 0.9953], ["Se", 0.487, 0.1572, 0.1185], ["W", 0.9878, 0.8242, 0.0566], ["Se", 0.6539, 0.4902, 0.9952], ["Se", 0.6556, 0.492, 0.1181], ["W", 0.987, 0.3237, 0.0575], ["Se", 0.6539, 0.9908, 0.9949], ["Se", 0.6521, 0.9902, 0.1187], ["O", 0.6918, 0.9415, 0.5562], ["La", 0.0425, 0.8363, 0.8081], ["O", 0.9866, 0.6006, 0.7048], ["N", 0.9459, 0.3813, 0.4265], ["O", 0.8796, 0.7187, 0.2031], ["O", 0.2298, 0.0351, 0.4463], ["O", 0.7019, 0.3706, 0.4384], ["N", 0.8872, 0.5977, 0.5017], ["O", 0.2092, 0.7086, 0.2542], ["O", 0.9304, 0.0076, 0.4943], ["Ta", 0.1506, 0.2212, 0.5831], ["O", 0.4287, 0.9831, 0.4197], ["La", 0.7658, 0.2297, 0.8171], ["O", 0.9276, 0.8958, 0.3395], ["Ta", 0.5606, 0.2504, 0.5481], ["O", 0.4541, 0.2521, 0.4903], ["O", 0.8497, 0.6405, 0.7809], ["O", 0.1043, 0.8816, 0.2647], ["O", 0.5773, 0.5154, 0.4698], ["La", 0.6968, 0.8476, 0.6288], ["O", 0.7222, 0.7629, 0.4775], ["O", 0.9011, 0.1288, 0.3329], ["O", 0.8739, 0.9889, 0.6819], ["Ta", 0.4182, 0.8894, 0.6952], ["Ta", 0.7414, 0.9504, 0.4928], ["N", 0.2022, 0.1255, 0.3476], ["O", 0.0399, 0.8937, 0.6286], ["O", 0.9311, 0.9729, 0.7882], ["Ta", 0.0877, 0.6746, 0.5404], ["O", 0.2282, 0.1711, 0.6343], ["Ta", 0.7313, 0.6177, 0.5196], ["O", 0.8349, 0.3708, 0.7365], ["O", 0.9639, 0.9126, 0.8791], ["O", 0.5627, 0.0164, 0.8573], ["O", 0.0758, 0.8472, 0.5334], ["O", 0.0077, 0.6508, 0.6034], ["O", 0.4058, 0.4, 0.3971], ["O", 0.6722, 0.3852, 0.8069], ["N", 0.7696, 0.6044, 0.6732], ["O", 0.0183, 0.2726, 0.7103], ["O", 0.2378, 0.7837, 0.4928], ["O", 0.1797, 0.1419, 0.5265], ["Ta", 0.8652, 0.4213, 0.4845], ["O", 0.9586, 0.4085, 0.8484], ["O", 0.1046, 0.5932, 0.3481], ["O", 0.7439, 0.1085, 0.4706], ["O", 0.514, 0.7175, 0.3444], ["Ta", 0.5055, 0.6203, 0.2908], ["O", 0.587, 0.605, 0.8108], ["Ta", 0.1204, 0.7347, 0.3072], ["O", 0.4305, 0.3587, 0.8664], ["O", 0.9773, 0.8453, 0.4374], ["Ta", 0.7746, 0.5071, 0.7361], ["O", 0.2481, 0.6746, 0.5762], ["N", 0.3135, 0.9768, 0.681], ["O", 0.0347, 0.4949, 0.5204], ["O", 0.6882, 0.7019, 0.2719], ["Ta", 0.9867, 0.0716, 0.8546], ["Ta", 0.2882, 0.5767, 0.6208], ["O", 0.4771, 0.6264, 0.6221], ["O", 0.1946, 0.1044, 0.8365], ["O", 0.1011, 0.2561, 0.8041], ["La", 0.7697, 0.1538, 0.3927], ["O", 0.2862, 0.5089, 0.3146], ["O", 0.2603, 0.5733, 0.4342], ["Ta", 0.2987, 0.0516, 0.3829], ["Ta", 0.7971, 0.9568, 0.7423], ["N", 0.1159, 0.2273, 0.9009], ["Ta", 0.2862, 0.3277, 0.3374], ["O", 0.7686, 0.7212, 0.5741], ["Ta", 0.0776, 0.9722, 0.491], ["O", 0.7435, 0.3029, 0.5347], ["Ta", 0.1277, 0.5412, 0.8299], ["O", 0.1426, 0.3258, 0.3778], ["O", 0.4778, 0.0561, 0.5292], ["O", 0.3101, 0.4322, 0.6916], ["O", 0.837, 0.0894, 0.8641], ["O", 0.1548, 0.254, 0.2813], ["O", 0.4274, 0.6671, 0.2364], ["O", 0.0404, 0.8499, 0.7176], ["O", 0.508, 0.2396, 0.6114], ["O", 0.3344, 0.7027, 0.679], ["La", 0.4304, 0.643, 0.7579], ["O", 0.6457, 0.7888, 0.7275], ["Ta", 0.884, 0.7825, 0.2617], ["O", 0.7484, 0.9316, 0.4093], ["Ta", 0.0235, 0.4462, 0.7106], ["Ta", 0.1709, 0.0088, 0.6769], ["O", 0.455, 0.4341, 0.2996], ["O", 0.7, 0.6534, 0.3844], ["O", 0.5755, 0.9565, 0.6612], ["Ta", 0.0193, 0.0826, 0.3065], ["O", 0.5262, 0.8381, 0.4775], ["Ta", 0.529, 0.3536, 0.4342], ["O", 0.2323, 0.8824, 0.3487], ["Ta", 0.1175, 0.4716, 0.3945], ["La", 0.4965, 0.6462, 0.4266], ["O", 0.9335, 0.6681, 0.3026], ["Ta", 0.2542, 0.3435, 0.8534], ["Ta", 0.4164, 0.9166, 0.4819], ["O", 0.4696, 0.2101, 0.3811], ["O", 0.574, 0.4304, 0.7312], ["O", 0.4406, 0.8595, 0.7613], ["O", 0.7473, 0.0807, 0.7589], ["Ta", 0.9571, 0.7168, 0.6604], ["Ta", 0.5326, 0.4295, 0.8064], ["O", 0.978, 0.1546, 0.5923], ["O", 0.1052, 0.4844, 0.6486], ["N", 0.1584, 0.514, 0.7601], ["La", 0.5157, 0.4428, 0.6441], ["O", 0.1827, 0.1362, 0.7287], ["O", 0.3478, 0.3874, 0.7821], ["N", 0.2683, 0.5152, 0.8594], ["O", 0.1381, 0.7079, 0.8352], ["O", 0.6172, 0.4494, 0.556], ["O", 0.9378, 0.9754, 0.2499], ["O", 0.2513, 0.4142, 0.5843], ["Ta", 0.829, 0.8224, 0.3991], ["Ta", 0.1827, 0.2966, 0.7362], ["H", 0.2865, 0.6967, 0.2464], ["H", 0.1477, 0.9153, 0.2332], ["H", 0.2227, 0.4791, 0.2874], ["H", 0.4554, 0.6738, 0.202], ["H", 0.2301, 0.0889, 0.8667], ["H", 0.6248, 0.9897, 0.8708], ["H", 0.5115, 0.9516, 0.8313], ["H", 0.0693, 0.2723, 0.9179]]}, "structure_after_r2scan": {"lattice_angstrom": [[11.424, 0.0, 0.0], [-5.712, 9.894, 0.0], [0.0, 0.0, 27.043]], "sites_fractional": [["W", 0.1444, 0.69, 0.0574], ["Se", 0.8103, 0.3566, 0.9967], ["Se", 0.8097, 0.3574, 0.1204], ["W", 0.3098, 0.0233, 0.0582], ["Se", 0.9768, 0.6904, 0.996], ["Se", 0.9795, 0.6904, 0.1191], ["W", 0.1439, 0.1903, 0.0588], ["Se", 0.8099, 0.857, 0.9964], ["Se", 0.8106, 0.8566, 0.1203], ["W", 0.3095, 0.5227, 0.0585], ["Se", 0.9746, 0.1889, 0.9984], ["Se", 0.9762, 0.1897, 0.1207], ["W", 0.4766, 0.8575, 0.0583], ["Se", 0.143, 0.5216, 0.9963], ["Se", 0.1437, 0.5245, 0.1202], ["W", 0.4773, 0.3576, 0.0585], ["Se", 0.1436, 0.0243, 0.9965], ["Se", 0.1431, 0.0226, 0.1203], ["W", 0.6446, 0.6901, 0.0585], ["Se", 0.3106, 0.3569, 0.997], ["Se", 0.3106, 0.3572, 0.1206], ["W", 0.8085, 0.022, 0.059], ["Se", 0.4769, 0.6899, 0.9969], ["Se", 0.4771, 0.6905, 0.1197], ["W", 0.6435, 0.19, 0.0585], ["Se", 0.3109, 0.8577, 0.996], ["Se", 0.3093, 0.8562, 0.1199], ["W", 0.8103, 0.5238, 0.0582], ["Se", 0.477, 0.1906, 0.9967], ["Se", 0.4765, 0.19, 0.1201], ["W", 0.9768, 0.8568, 0.0581], ["Se", 0.6436, 0.5237, 0.9964], ["Se", 0.6442, 0.5235, 0.1203], ["W", 0.9765, 0.3573, 0.059], ["Se", 0.6435, 0.0236, 0.9966], ["Se", 0.6425, 0.0232, 0.1205], ["O", 0.7356, 0.9504, 0.5576], ["La", 0.0552, 0.8309, 0.8075], ["O", 0.9917, 0.5835, 0.7021], ["N", 0.9526, 0.3795, 0.4245], ["O", 0.8448, 0.6943, 0.2072], ["O", 0.2704, 0.9875, 0.4516], ["O", 0.7031, 0.3348, 0.4486], ["N", 0.9025, 0.5709, 0.5034], ["O", 0.1602, 0.6856, 0.2543], ["O", 0.9466, 0.994, 0.4769], ["Ta", 0.1685, 0.2157, 0.5723], ["O", 0.473, 0.9692, 0.4168], ["La", 0.774, 0.2199, 0.8174], ["O", 0.9343, 0.9543, 0.3534], ["Ta", 0.5721, 0.2495, 0.5472], ["O", 0.4543, 0.2526, 0.4911], ["O", 0.8671, 0.6335, 0.7792], ["O", 0.065, 0.8743, 0.2724], ["O", 0.6183, 0.5166, 0.462], ["La", 0.7105, 0.8343, 0.6277], ["O", 0.7427, 0.7615, 0.4797], ["O", 0.8428, 0.1429, 0.3246], ["O", 0.8858, 0.9853, 0.6791], ["Ta", 0.4244, 0.8782, 0.6888], ["Ta", 0.7712, 0.9767, 0.4929], ["N", 0.2474, 0.1222, 0.3649], ["O", 0.0379, 0.8777, 0.6253], ["O", 0.9471, 0.971, 0.7849], ["Ta", 0.0972, 0.6514, 0.5393], ["O", 0.2191, 0.1514, 0.6271], ["Ta", 0.7561, 0.6105, 0.5179], ["O", 0.8447, 0.3573, 0.7363], ["O", 0.9748, 0.9063, 0.8754], ["O", 0.5342, 0.0205, 0.8364], ["O", 0.0811, 0.8276, 0.5282], ["O", 0.0244, 0.64, 0.6022], ["O", 0.4181, 0.3901, 0.3997], ["O", 0.688, 0.3829, 0.8045], ["N", 0.7781, 0.5955, 0.6727], ["O", 0.0312, 0.2591, 0.709], ["O", 0.2529, 0.7624, 0.4947], ["O", 0.1895, 0.1249, 0.5167], ["Ta", 0.88, 0.3872, 0.4893], ["O", 0.9705, 0.4025, 0.8473], ["O", 0.0956, 0.5995, 0.3541], ["O", 0.7922, 0.148, 0.4777], ["O", 0.4762, 0.6779, 0.3503], ["Ta", 0.4667, 0.5921, 0.2934], ["O", 0.598, 0.5998, 0.8083], ["Ta", 0.0992, 0.7283, 0.3114], ["O", 0.443, 0.353, 0.8641], ["O", 0.0023, 0.8346, 0.4287], ["Ta", 0.7882, 0.4964, 0.7361], ["O", 0.2607, 0.6551, 0.5767], ["N", 0.3165, 0.9611, 0.6712], ["O", 0.0496, 0.469, 0.5236], ["O", 0.6489, 0.6686, 0.2757], ["Ta", 0.9991, 0.0674, 0.852], ["Ta", 0.3002, 0.5577, 0.6212], ["O", 0.494, 0.6195, 0.623], ["O", 0.2083, 0.1006, 0.8349], ["O", 0.115, 0.2465, 0.8015], ["La", 0.7273, 0.1566, 0.3967], ["O", 0.2308, 0.477, 0.3227], ["O", 0.2674, 0.5631, 0.4318], ["Ta", 0.3361, 0.0323, 0.385], ["Ta", 0.8114, 0.956, 0.7401], ["N", 0.1274, 0.2224, 0.8988], ["Ta", 0.2652, 0.2911, 0.3489], ["O", 0.7884, 0.7081, 0.5738], ["Ta", 0.101, 0.9535, 0.4835], ["O", 0.7524, 0.2936, 0.5457], ["Ta", 0.1381, 0.5337, 0.8275], ["O", 0.1352, 0.2981, 0.3899], ["O", 0.4898, 0.0557, 0.5257], ["O", 0.3202, 0.4237, 0.6879], ["O", 0.8509, 0.087, 0.8612], ["O", 0.1251, 0.2064, 0.294], ["O", 0.3812, 0.6411, 0.2419], ["O", 0.0526, 0.8383, 0.7145], ["O", 0.5113, 0.2347, 0.6093], ["O", 0.3435, 0.6901, 0.6775], ["La", 0.4411, 0.6394, 0.7575], ["O", 0.6593, 0.7873, 0.7268], ["Ta", 0.8462, 0.7568, 0.2651], ["O", 0.7336, 0.9344, 0.4174], ["Ta", 0.0311, 0.4306, 0.7089], ["Ta", 0.1747, 0.9958, 0.6715], ["O", 0.4095, 0.4076, 0.3012], ["O", 0.7187, 0.6901, 0.3828], ["O", 0.581, 0.9408, 0.655], ["Ta", 0.946, 0.0711, 0.3042], ["O", 0.5489, 0.8501, 0.4876], ["Ta", 0.5386, 0.3412, 0.4345], ["O", 0.2529, 0.88, 0.3417], ["Ta", 0.1257, 0.4662, 0.3918], ["La", 0.5126, 0.6458, 0.4313], ["O", 0.9087, 0.6635, 0.31], ["Ta", 0.2668, 0.3367, 0.8514], ["Ta", 0.425, 0.9104, 0.4824], ["O", 0.5132, 0.1975, 0.3834], ["O", 0.5861, 0.4218, 0.7297], ["O", 0.447, 0.8561, 0.7559], ["O", 0.7572, 0.0769, 0.7559], ["Ta", 0.965, 0.7038, 0.6582], ["Ta", 0.5452, 0.4244, 0.8043], ["O", 0.9979, 0.1663, 0.574], ["O", 0.1158, 0.4665, 0.647], ["N", 0.1665, 0.5058, 0.7575], ["La", 0.5339, 0.4399, 0.6438], ["O", 0.2018, 0.128, 0.7241], ["O", 0.3607, 0.3811, 0.7792], ["N", 0.2827, 0.5096, 0.8541], ["O", 0.1547, 0.7027, 0.8328], ["O", 0.628, 0.4473, 0.5526], ["O", 0.8685, 0.9405, 0.2541], ["O", 0.2796, 0.4075, 0.5795], ["Ta", 0.8423, 0.8433, 0.4113], ["Ta", 0.1972, 0.2856, 0.7335], ["H", 0.2348, 0.6679, 0.2489], ["H", 0.1238, 0.9365, 0.2475], ["H", 0.1703, 0.4344, 0.295], ["H", 0.4182, 0.6639, 0.2085], ["H", 0.2464, 0.0852, 0.8644], ["H", 0.5302, 0.9656, 0.8641], ["H", 0.5001, 0.958, 0.8076], ["H", 0.0794, 0.2679, 0.9147]]}, "definitions": "The barrier for holes is the channel's valence edge less the insulator's, and that for electrons is the insulator's conduction edge less the channel's. By our own rule, the glass's valence edge passes over one filled level for every 20 anions, which in oxides usually puts it 0.2 to 0.7 eV under the highest, and with nitrogen can put it further. Its conduction edge passes over up to as many empty levels that are spread over fewer than ten atoms.", "run_times": ["r²SCAN and HSE06 on the channel in our DFT code, 2 runs (3 to 12 atoms): 24 to 45 s each on 16 vCPUs (AMD EPYC, Intel Xeon).", "melt, quench and vibrations of the glass with PET-MAD, 6 runs (96 atoms): 2,032 to 2,554 s each on 4 vCPUs (AMD EPYC).", "r²SCAN relaxation of the glass in our DFT code, 6 runs (96 atoms): 201 to 747 s each on 16 vCPUs (AMD EPYC, Intel Xeon).", "levels of the glass in our DFT code, once with HSE06 and twice with dielectric-dependent PBE0, 6 runs (96 atoms): 239 to 379 s each on 16 vCPUs (AMD EPYC, Intel Xeon).", "melt and quench of the film with PET-MAD, 16 runs (127 atoms): 1,803 to 2,802 s each on 4 vCPUs (AMD EPYC).", "relaxation of the sheet on the film with PET-MAD and D3, 16 runs (163 atoms): 360 to 1,049 s each on 4 vCPUs (AMD EPYC).", "r²SCAN+rVV10 relaxation of the stack in our DFT code, 16 runs (163 atoms): 88 to 225 s each on 16 vCPUs (AMD EPYC, Intel Xeon)."]}